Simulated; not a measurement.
{"title": "Diffusion of Cd through Ni₂Al₃, by Ni vacancies", "series": ["Cd in intermetallic compounds, on a host atom's site", "Guests in Ni₂Al₃, on the Ni site"], "method": "Plane-wave PAW DFT in our DFT code, in a neutral periodic cell of the ideal crystal, of fixed size, at 0 K, with no zero-point energy or spin–orbit coupling. The learned potential PET-MAD-S 1.6 proposed starting structures, and gives none of the values. r²SCAN relaxed them with quicker settings: a 2×2×2 k-mesh, a smearing of 0.2 eV, coarser grids, larger cores for a host's late metals, and plane waves that fade out around 390 eV. r²SCAN's energies are single points at those structures, on a 6×6×6 mesh (interpolated from a coarser one) with that cutoff at 510 eV and a search for lower electronic and magnetic states, and are extrapolated from a smearing of 0.1 eV to none. PBEsol, RPBE and optB86b-vdW gave single points on the coarse mesh, with spin only where r²SCAN has moments and with those structures stretched to each one's own lattice, and take r²SCAN's correction for the mesh.", "search": "The potential found 27 forms and tried 99 paths between them. r²SCAN then made 16 relaxations, screened the saddles that could matter by single points, and made 4 climbing-image elastic bands, from bent starts. No saddle's vibrations were calculated. The search allows one vacancy, within 5.8 Å of the guest, and at most one host atom on a wrong site, so it leaves out clusters of vacancies. This is diffusion through the perfect lattice, while in a real film grain boundaries are often much faster.", "definitions": "The migration barrier is the highest saddle of the lowest path found on which the guest can travel without end, over the defect's lowest form. The pair has to travel as a whole, so the vacancy must also get round the guest, or leave it and come back. A binding energy is positive where the two attract. The activation energies are the highest saddle over the lone guest on its site, with and without the cost of making the vacancy, and hold at low temperature while few guests are paired. But where a vacancy costs less than the binding energy, most guests on these sites are paired in equilibrium, so the one with equilibrium vacancies counts from the pair, and equals the migration barrier. Clusters aren't allowed for. A guest that prefers another sort of site has to pay that difference too. A removed host atom goes to a reservoir at either of two limits. Each is where the host meets that pure element (face-centred cubic Ni; face-centred cubic Al) or, if that comes first, where the other element's vacancies cost nothing. Each method has its own limits, which are named as in r²SCAN. These are outer bounds, which ignore antisites, the host's other compounds and any that the guest would form. A relaxation volume is by how much the defect would swell the crystal at a fixed shape (which the bulk modulus also assumes), and directions are on the conventional cell's three axes.", "known_errors": "Against measurements, the main method's activation energies with equilibrium vacancies, taken at a pure element's chemical potential or midway between the two and not at these records' narrower limits, were 51% off on average (2.25 eV, and at worst 101% too high, for Mo in MoSi₂) for 10 cases in TiC, ZrC, NbC, NiAl, MoSi₂, TiSi₂, CoSi₂ and TiN, and 9 were too high. That misses our mark for the values. The other functionals erred alike. The cell's size and the search's limits explain a part. The rest, which wasn't tested, is probably that real samples are off stoichiometry, and diffuse by clusters of defects or along boundaries. So diffusion in a real film may be many decades faster. The barrier wasn't checked apart from the other terms. In tests, a final mesh 1.6 times as dense moved 9 barriers by 0.01 eV on average (0.4% of their size, and 0.03 eV at most), and 21 vacancies' formation energies by 0.03 eV on average (1.4% of their size, and 0.13 eV at most). Cells of twice the size moved 14 barriers by 0.09 eV on average (3.0% of their size, and 0.39 eV at most), and 12 vacancies' formation energies by 0.07 eV on average (2.3% of their size, and 0.29 eV at most). VASP in our DFT code's place moved 7 barriers by 0.01 eV on average (0.3% of their size, and 0.02 eV at most), and 4 vacancies' formation energies by 0.01 eV on average (0.3% of their size, and 0.02 eV at most). The search can miss a lower path or form. Of 53 routes that a test searched again, twice as hard and with other potentials, 4 ended with a saddle or a resting form over 0.1 eV lower, and 2 with one that much higher, by up to 23% of the barrier. Binding energies are less sure in proportion. The denser mesh moved 7 of them by 0.03 eV on average (9% of their size, and 0.06 eV at most), and the larger cells moved 10 by 0.04 eV (10%, and 0.14 eV at most).", "doubts": ["Some of these results are doubtful; see the notes after them."], "host": {"name": "Ni₂Al₃", "structure": "Ni₂Al₃ type", "space_group": "P-3m1 (164)", "r²SCAN lattice constants, Å": [4.005, 4.005, 4.869], "r²SCAN bulk modulus, GPa": 145, "supercell": "90 sites, at least 11.96 Å from their images", "formation energy, eV per atom": {"r²SCAN": -0.64, "PBEsol": -0.62, "RPBE": -0.6, "optB86b-vdW": -0.62}, "r²SCAN mean Bader charges, e": {"Ni": -2.75, "Al": 1.83}, "r²SCAN chemical potentials, in eV from the pure elements'": {"Ni-rich": {"Ni": 0.0, "Al": -1.06}, "Al-rich": {"Ni": -1.6, "Al": 0.0}}}, "values": {"migration barrier, eV": {"r²SCAN": 2.55, "PBEsol": 2.48, "RPBE": 2.26, "optB86b-vdW": 2.36}, "vacancy's formation energy, eV": {"against pure Ni": {"r²SCAN": 2.1, "PBEsol": 2.05, "RPBE": 1.93, "optB86b-vdW": 1.96}, "Ni-rich": {"r²SCAN": 2.1, "PBEsol": 2.05, "RPBE": 1.93, "optB86b-vdW": 1.96}, "Al-rich": {"r²SCAN": 0.5, "PBEsol": 0.5, "RPBE": 0.44, "optB86b-vdW": 0.42}}, "activation energy with equilibrium vacancies, eV": {"Ni-rich": {"r²SCAN": 4.35, "PBEsol": 4.28, "RPBE": 3.8, "optB86b-vdW": 4.02}, "Al-rich": {"r²SCAN": 2.75, "PBEsol": 2.72, "RPBE": 2.31, "optB86b-vdW": 2.47}}, "binding energy of the lowest pair, eV": {"r²SCAN": 0.31, "PBEsol": 0.25, "RPBE": 0.39, "optB86b-vdW": 0.31}, "activation energy at a fixed concentration of vacancies, eV": {"r²SCAN": 2.25, "PBEsol": 2.23, "RPBE": 1.87, "optB86b-vdW": 2.06}, "r²SCAN binding energy of a pair 5.77 Å apart, partly with the quicker settings, eV": -0.03, "the path's highest hop that moves the guest": {"in which": "the guest moves 2.51 Å, an atom of Al moves 2.26 Å and an atom of Al moves 2.26 Å", "its top over the lowest pair, eV": {"r²SCAN": 2.02, "PBEsol": 2.05, "RPBE": 1.81, "optB86b-vdW": 1.96}}, "directions": "That barrier is for travel within the (0 0 1) plane or any equivalent. A vacancy that goes further than 5.8 Å from the guest wasn't tried, and might open more directions at that barrier.", "migration barrier in all three dimensions (an upper bound), eV": {"r²SCAN": 3.01, "PBEsol": 2.75, "RPBE": 2.72, "optB86b-vdW": 2.72}, "agreement": "r²SCAN, PBEsol, RPBE and optB86b-vdW put the migration barrier from 2.26 to 2.55 eV, a spread of 11% of r²SCAN's value."}, "rates": {"about": "Each is log₁₀ of a rate in s⁻¹, as ν exp(−E/kT) with that functional's energy. ν is 5.5 THz, the frequency in a sine-shaped well of the limiting hop's r²SCAN height, length and mass. That leaves out the entropy and the number of equivalent hops, which can add two or more decades, and an error of 0.1 eV is 0.75 decades at 400 °C.", "one pair's passages over the highest saddle": {"100 °C": {"r²SCAN": -21.8, "PBEsol": -20.8, "RPBE": -17.8, "optB86b-vdW": -19.2}, "400 °C": {"r²SCAN": -6.4, "PBEsol": -5.8, "RPBE": -4.2, "optB86b-vdW": -4.9}, "800 °C": {"r²SCAN": 0.7, "PBEsol": 1.1, "RPBE": 2.1, "optB86b-vdW": 1.6}}}, "the lowest form, in r²SCAN": {"form": "The guest is on a site of Al, 0.41 Å from its centre. Empty or shared site: Ni (2.0 Å from the guest). An atom of Al (2.7 Å from the guest) stands on a site of Ni.", "guest's nearest atoms' distances, Å": {"Al": [2.68, 2.68, 2.68, 2.69, 3.14, 3.14, 3.15], "Ni": [2.72, 2.72, 2.73]}, "guest's moment, μB": 0.0, "relaxation volume, Å³": 9.5, "atoms around the guest (x y z from it, Å)": "Al 0.00 2.48 -1.02; Al 2.15 -1.24 -1.02; Al -2.15 -1.24 -1.02; Al 0.00 0.00 2.69; Ni 0.00 2.29 1.47; Ni 1.99 -1.15 1.47; Ni -1.99 -1.15 1.47; Al 0.00 -2.44 1.98; Al -2.12 1.22 1.98; Al 2.12 1.22 1.98"}, "the highest saddle, in r²SCAN": {"on a hop in which": "an atom of Ni moves 2.66 Å", "that atom's nearest atoms' distances, Å": {"Al": [2.21, 2.21, 2.3, 2.31], "Cd": [2.79]}, "guest's nearest atoms' distances, Å": {"Al": [2.69, 2.72, 2.73, 2.73, 3.19, 3.19, 3.23], "Ni": [2.75, 2.78, 2.78, 2.79]}, "guest's moment, μB": 0.0, "relaxation volume, Å³": 16.1, "atoms around the guest (x y z from it, Å)": "Al 0.00 -2.56 0.82; Al -2.19 1.32 0.94; Al 2.19 1.32 0.94; Al 0.00 0.05 -2.72; Ni 0.00 -2.24 -1.59; Ni 1.98 1.20 -1.53; Ni -1.98 1.20 -1.53; Ni 0.00 -1.07 2.58; Al 2.13 -1.15 -2.07; Al -2.13 -1.15 -2.07; Al 0.00 2.51 -2.04"}, "path": {"about": "Energies here are r²SCAN's with the quicker settings, over form A, which is the lowest with the final ones. These hops can be repeated without end, and each round advances the guest by 2.0 Å along [0 1 0] on average.", "forms": {"A": {"energy, eV": 0.0, "form": "The guest is on a site of Al, 0.41 Å from its centre. Empty or shared site: Ni (2.0 Å from the guest). An atom of Al (2.7 Å from the guest) stands on a site of Ni."}, "B": {"energy, eV": 0.74, "form": "The guest is on a site of Al, 0.18 Å from its centre. Empty or shared site: Ni (4.3 Å from the guest). An atom of Al (2.6 Å from the guest) stands on a site of Ni."}}, "hops": [{"from": "A", "to": "B", "in which": "an atom of Ni moves 2.66 Å", "top, eV": 2.56}, {"from": "B", "to": "B", "in which": "the guest moves 2.51 Å, an atom of Al moves 2.26 Å and an atom of Al moves 2.26 Å", "top, eV": 2.02}, {"from": "B", "to": "A", "in which": "an atom of Ni moves 2.66 Å", "top, eV": 2.56}]}, "notes_on_the_results": {"doubts": ["A host atom's hop limits the path, and atoms can take wrong sites well under its top. Cycles with two host atoms on wrong sites weren't tried, so the barrier is an upper bound.", "The host's atoms are arranged otherwise in the lowest pair than round the lone vacancy. The other methods take r²SCAN's choice for each, which may itself make their binding energies differ."]}, "run_times": ["r²SCAN relaxation of the perfect supercell, in our DFT code (90 atoms): 26 s on 16 vCPUs (AMD EPYC).", "r²SCAN single points at the full cutoff, on the fine mesh with a search for lower electronic states, and on the coarse mesh, in our DFT code, 9 runs (89 to 90 atoms): 25 to 28 s each on one H100.", "single points in PBEsol, RPBE, optB86b-vdW, in our DFT code, 4 runs (89 to 90 atoms): 9 to 27 s each on one H100.", "relaxations of a reference crystal or molecule in each functional, in our DFT code, 8 runs (1 to 5 atoms): 6 to 34 s each on 8 vCPUs (AMD EPYC, Intel Xeon).", "a search for forms and paths with the learned potential PET-MAD-S 1.6, which only proposes structures (89 atoms): 1,424 s on 8 vCPUs (AMD EPYC).", "a stretch of the search for the lowest path, which is many r²SCAN relaxations and elastic bands, in our DFT code (89 atoms): 111 s on one H100.", "a search for single sites' forms with the learned potential PET-MAD-S 1.6, which only proposes structures, 2 runs (89 to 90 atoms): 53 to 301 s each on 4 vCPUs (AMD EPYC).", "r²SCAN relaxations of one site, in our DFT code, 2 runs (89 to 90 atoms): 40 to 50 s each on 8 vCPUs (AMD EPYC, AMD EPYC 9755)."]}